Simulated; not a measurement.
{"formula": "CsFe(SO4)2", "space_group": "P-3", "property": "effective masses", "method": {"name": "r²SCAN+U without spin–orbit coupling or phonons, as the bare bands' conductivity masses, averaged over each edge's carriers at 300 K", "program": "The DFT code and BoltzTraP2 26.3.1"}, "notes": ["A carrier's mass is the harmonic mean over directions.", "The distance to the next band is the least at one k-point, among the states within 0.1 eV of the edge.", "The masses are averaged over magnetic domains.", "The moments are held in their order, which a real crystal may have lost at 300 K. Another order, even of nearly the same energy, can halve or double a heavy mass.", "Values are capped at 50 mₑ. A heavier mass is only rough, and the interpolation's noise can make it far too light.", "These masses can depend strongly on the U, and with the same U two codes differed by a quarter in one of our tests. Real carriers in such a crystal may hop as small polarons, which are left out.", "The remaining notes are on the crystal's structure and ground state.", "In our tests on oxides, the gap in r²SCAN with a U missed measured ones by 0.5 eV on average, and was about as often too wide as too narrow.", "r²SCAN+U can choose the wrong magnetic order, or give one to a crystal that really has none."], "caution": "Some of these results are doubtful; see the notes after them.", "values": {"electron_mass_mₑ": 9.2, "electron_masses_by_direction_mₑ": {"in the ab plane": 6.1, "along c": "over 50"}, "electron_density_of_states_mass_mₑ": 12, "effective_density_of_conduction_states_at_300_K_per_cm3": 1e+21, "distance_to_the_next_conduction_band_of_its_spin_eV": 0.01, "hole_mass_mₑ": 9.3, "hole_masses_by_direction_mₑ": {"in the ab plane": 12, "along c": 6.4}, "hole_density_of_states_mass_mₑ": 8.1, "effective_density_of_valence_states_at_300_K_per_cm3": 5.8e+20, "distance_to_the_next_valence_band_of_its_spin_eV": 0.0}, "structure": {"cell": {"a": 4.914, "c": 8.817}, "sites": [["Cs", "1a", 0, 0, 0], ["Fe", "1b", 0, 0, 0.5], ["S", "2d", "1/3", "2/3", 0.3095], ["O", "2d", "1/3", "2/3", 0.1446], ["O", "6g", 0.0753, 0.3609, 0.3661]], "relaxed_in": "r²SCAN+U (U = 2.5 eV on Fe)", "starting_structure": "a calculated one from the Materials Project"}, "ground_state": {"method": "r²SCAN+U", "program": "dft", "energy_above_hull_meV_per_atom": 0, "magnetic_order": "antiferromagnetic"}, "notes_on_the_results": {"notes": ["Electrons: 6.11 mₑ in the ab plane and over 5000 along c, with a harmonic mean of 9.16. Their density-of-states mass, with all bands and valleys, is 12.0 mₑ. At the edge's own wavevector, the next band of its spin lies 0.11 eV higher. Among the states within 0.1 eV of the edge, that vertical distance falls to about 0.01 eV.", "The magnetic cell is twice as large as the crystal's primitive cell. That folds the bands, so the next band can be the same one, brought from another wavevector."], "on_the_method": {"known_error": "We have no test on magnets or on bands as narrow as its electrons' and holes', whose masses depend strongly on the functional and the U, and whose real carriers often hop as small polarons."}}, "run_times": {"this_property": ["r²SCAN+U single point with band energies, 4 runs (24 atoms, 144 k-points, spin-polarised): from 37 s (bands at 82 k-points) to 79 s (bands at 320 k-points) on 16 vCPUs (AMD EPYC), summing to 4.3 min.", "BoltzTraP2, band interpolation and Boltzmann transport (24 atoms, 24 bands, 343 irreducible k-points): 8 s on 4 vCPUs (AMD EPYC).", "Together these used 70 vCPU-minutes."]}}